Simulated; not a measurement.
{"formula": "Zn4SeS3", "space_group": "R3m", "property": "point defect", "of": {"defect": "S on Zn's site", "site": ["Zn", "3a", 0, 0, 0.4963]}, "method": {"name": "HSE06 supercell at one k-point, with the atoms held where r²SCAN left them after a search in PBEsol, and corrected for its size", "program": "VASP 6.6.1, with our DFT code for the band gap and the permittivities, and pydefect 0.10.1 for the correction", "known_error": "This sort of defect wasn't checked systematically, but donors' levels deeper than 0.1 eV were 0.3 eV from measured ones on average, and anion vacancies' 0.5 eV."}, "notes": ["Only the nearest neighbours are listed, so longer bonds may be left out.", "The remaining notes are on the crystal's structure and ground state.", "The gap in r²SCAN is typically 20 to 30% too narrow, by our tests."], "caution": "Some of these results are doubtful; see the notes after them.", "values": {"host_band_gap_eV": 2.72, "stable_charges": [1, 0, -1, -2], "further_charges_may_be_stable": true, "transition_levels": [{"charges": "+1/0", "above_valence_band_eV": 0.34, "below_conduction_band_eV": 2.38}, {"charges": "0/-1", "above_valence_band_eV": 1.55, "below_conduction_band_eV": 1.17}, {"charges": "-1/-2", "above_valence_band_eV": 1.65, "below_conduction_band_eV": 1.07}]}, "structure": {"cell": {"a": 3.859, "c": 37.837}, "sites": [["Zn", "3a", 0, 0, 0], ["Zn", "3a", 0, 0, 0.2445], ["Zn", "3a", 0, 0, 0.4963], ["Zn", "3a", 0, 0, 0.748], ["Se", "3a", 0, 0, 0.3092], ["S", "3a", 0, 0, 0.0615], ["S", "3a", 0, 0, 0.558], ["S", "3a", 0, 0, 0.8097]], "relaxed_in": "r²SCAN", "starting_structure": "a calculated one from the Alexandria database"}, "ground_state": {"method": "r²SCAN", "program": "our DFT code", "energy_above_hull_meV_per_atom": 10, "magnetic_order": "none"}, "notes_on_the_results": {"notes": ["Charges from +4 to −2 were calculated, in a supercell of 56 atoms whose images lie 10.2 Å apart. There, at one mean-value k-point, away from Γ, VASP relaxed 27 defect structures with PBEsol, and then, with r²SCAN, the best at each charge that the defect held. A relaxation stops, often at its first step in the second functional, once it is predicted to gain under 4 meV more in the first or 8 meV in the second, and that gain is counted. One that runs out of steps may have up to 50 meV left. The size correction (after Kumagai and Oba) uses a static permittivity of 8.8. Of three sites it is on the one that is lowest at a charge of +4, by 0.38 and 0.65 eV in PBEsol. Its other charges were started only there, and on another site its levels may differ. Of the four sites that Zn has, only three were calculated.", "VASP then ran HSE06 on five of the defect's structures and on the perfect cell, with the atoms held. Those are the states that were stable in r²SCAN or might become so, and the hybrid hasn't tested any other charge. The valence-band top is the perfect cell's highest level, moved by r²SCAN's step from its k-point to the true top, and the gap of 2.7 eV is HSE06's by our DFT code.", "As the Fermi level rises through the gap, the defect's charge seems to go from +1 to 0, then −1, then −2. (+1/0) lies 0.34 eV above the valence-band top and 2.38 eV below the conduction-band bottom. (0/−1) lies 1.55 eV above the valence-band top and 1.17 eV below the conduction-band bottom. (−1/−2) lies 1.65 eV above the valence-band top and 1.07 eV below the conduction-band bottom.", "Counting from the valence-band top, the study from r²SCAN's energies, in the same gap, has (+1/0) at 0.32 eV; (0/−1) at 1.46 eV; (−1/−2) at 1.67 eV.", "At a charge of +1, with one unpaired electron and 83% of the atoms' spin on three S, it has 2 S at 2.12 Å, where Zn had 4 S at 2.35 Å (of which 2 S are now 2.87 Å away), and lies 0.5 Å off the site. At a charge of 0, it has 3 S at 2.25 to 2.44 Å, where Zn had 4 S at 2.35 Å (of which 1 S is now 3.26 Å away), and lies 0.8 Å off the site. At a charge of −1, with one unpaired electron and 53% of the atoms' spin on one S, it has 1 S at 2.08 Å and 1 Zn at 2.46 Å, where Zn had 4 S at 2.35 Å (of which 3 S are now 2.80 to 3.35 Å away), and lies 1.2 Å off the site. At a charge of −2, it has 1 S at 2.15 Å and 2 Zn at 2.41 Å, where Zn had 4 S at 2.35 Å (of which 3 S are now 2.82 to 3.45 Å away), and lies 1.6 Å off the site, and one S atom has moved 1.1 Å away from the defect's site.", "The study in r²SCAN has these doubts, which the hybrid hasn't tested. A separate search, for the crystal's doping limits, found this defect lower, with a formation energy at the valence-band top of 1.94 eV at a charge of +2 and 2.01 eV at +1, though perhaps on another site. So a stable charge or a level may be missing or wrong here.", "The charge −1 is stable by only 0.05 eV, which is within this method's error, so it may not be stable at all. HSE06 often makes so wide a gap too narrow, by a few tenths of an eV or, in the widest, by over 2 eV, so levels may lie further from one edge or both than is given, and one just inside the true gap may be missed."]}, "run_times": {"this_property": ["Our DFT code, r²SCAN single point (8 atoms, 100 k-points): 6 s on 4 vCPUs (AMD EPYC).", "Our DFT code, HSE06 single point (8 atoms, 100 k-points): 10 min on 16 vCPUs (AMD EPYC).", "Our DFT code, r²SCAN single point with band energies (8 atoms, 128 k-points, bands at 4 k-points): 7 s on 4 vCPUs (Intel Xeon 6975P-C).", "Our DFT code, r²SCAN DFPT Γ-point phonons, permittivity and Born charges with their ground state (8 atoms, 98 k-points, 392-point k-mesh for the density and further k-points of its own for the field's response): 34 s on 16 vCPUs (AMD EPYC).", "pydefect, finite-size charge corrections, 29 runs: 2 to 3 s each on 4 vCPUs, summing to 78 s.", "Its runs, timed or not, include those on the perfect crystal, and the semilocal search for the defect's structures."]}}